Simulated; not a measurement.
{"formula": "Ca2Ir3CuSi4", "space_group": "P-4m2", "property": "electric field gradients and quadrupole couplings", "method": {"name": "r²SCAN", "program": "dft", "known_error": "These runs use's own PAW data, which differ from the ground state's."}, "notes": ["The gradients are for atoms at rest. Vzz is the tensor's principal value of largest size. A coupling is the size of eQVzz/h, for the isotope's tabulated quadrupole moment Q (Stone, IAEA, INDC(NDS)-0833, 2021). A site's number counts its element's sites in the structure's order.", "Spin–orbit coupling is left out, which can move the gradients at and beside Ir. In our tests it moved some heavy elements' by next to nothing, and Bi's in Bi₂Se₃ by over half."], "caution": "Some of these results are doubtful; see the notes after them.", "structure": {"cell": {"a": 4.092, "c": 9.951}, "sites": [["Ca", "2g", 0, 0.5, 0.2508], ["Ir", "1a", 0, 0, 0], ["Ir", "2g", 0, 0.5, 0.6287], ["Cu", "1b", 0.5, 0.5, 0], ["Si", "1c", 0.5, 0.5, 0.5], ["Si", "1d", 0, 0, 0.5], ["Si", "2g", 0, 0.5, 0.8719]], "relaxed_in": "r²SCAN", "starting_structure": "a calculated one from the Alexandria database"}, "values": {"sites": {"Ca": {"Vzz_1e21_V_per_m2": 1.72, "asymmetry": 0.36, "isotope": "43Ca", "quadrupole_coupling_size_MHz": 1.69, "highest_NQR_line_MHz": 0.358}, "Ir1": {"Vzz_1e21_V_per_m2": -1.12, "asymmetry": 0.0, "Vzz_axis": "along c", "isotope": "191Ir", "quadrupole_coupling_size_MHz": 22.1, "highest_NQR_line_MHz": 11.1}, "Ir2": {"Vzz_1e21_V_per_m2": -9.81, "asymmetry": 0.31, "Vzz_axis": "along c (towards a neighbouring Si)", "isotope": "191Ir", "quadrupole_coupling_size_MHz": 194, "highest_NQR_line_MHz": 98.4}, "Cu": {"Vzz_1e21_V_per_m2": 3.86, "asymmetry": 0.0, "isotope": "63Cu", "quadrupole_coupling_size_MHz": 20.5, "highest_NQR_line_MHz": 10.3}, "Si1": {"Vzz_1e21_V_per_m2": -2.12, "asymmetry": 0.0}, "Si2": {"Vzz_1e21_V_per_m2": -2.39, "asymmetry": 0.0}, "Si3": {"Vzz_1e21_V_per_m2": 2.28, "asymmetry": 0.24}}}, "ground_state": {"method": "r²SCAN", "program": "dft", "energy_above_hull_meV_per_atom": 87, "magnetic_order": "none"}, "notes_on_the_results": {"notes": ["By Löwdin's projections in the DFT code, Ir1's d orbitals hold 8.17 electrons, and dxy + dx²−y² − (dxz + dyz)/2 − dz² is −0.17, with z along the axis of Vzz; Ir2's d orbitals hold 8.18 electrons, and dxy + dx²−y² − (dxz + dyz)/2 − dz² is +0.02, with z along the axis of Vzz. These counts move charge from anions to cations, so they compare only between sites with like neighbours, and to about 0.03 electron. A positive imbalance makes Vzz more positive, but uneven p orbitals, which aren't counted, often outweigh it.", "The gradient at Ir1 and Ir2 is less sure than the known error says.", "At Ca, Cu, Si1, Si2 and Si3, a coarser mesh of k-points may change the gradient by up to a quarter, or by 0.04 × 10²¹ V/m² where it is small."]}, "run_times": {"this_property": ["r²SCAN single point with electric field gradients (10 atoms, 2,352 k-points): 2.3 min on 4 vCPUs (Intel Xeon).", "r²SCAN single point with electric field gradients on a coarser k-mesh as a check (10 atoms, 1,152 k-points): 33 s on 4 vCPUs (Intel Xeon).", "r²SCAN single point (10 atoms, 576 k-points): 33 s on 4 vCPUs (AMD EPYC).", "Together these used 14 vCPU-minutes."]}}